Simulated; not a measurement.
{"compound": "Ga(C7H13N2)(Me)2", "formula": "C9H19GaN2", "g_per_mol": 225.0, "ligands_with_charges_guessed_from_their_bond_lengths": {"C7H13N2": "CN=C(C)C=C(C)[N-]C, bound by 2 N in the start", "Me": "[CH3-], bound by 1 C in the start"}, "crystal": "This packing is hypothetical. The start is the measured structure of Al(C7H13N2)(Me)2 (at 298 K, Li et al., 2013, doi:10.1039/c3dt50372k; COD 7022947), with its Al replaced by Ga. A real crystal of the compound, if there is one, may pack or join in another way, which would probably make it less volatile. As it's used here, it's in Pmmn and is made of molecules, with 2 C9H19GaN2 in a primitive cell.", "method": "Plane-wave PAW DFT in VASP 6.6.1, at 520 eV, without spin–orbit coupling. rev-vdW-DF2 relaxed the crystal, with its cell and in its starting symmetry unless a mode at Γ proved clearly unstable, and the free molecule. r²SCAN-D4, r²SCAN+rVV10 and, in all but the dearest crystals, PBE0-D4 are single points on those structures. The compound is taken to stay this crystal and to evaporate whole: melting, other crystal forms, the loss of a ligand and decomposition weren't calculated, so a value doesn't show that it can be sublimed. Each molecule is in a cube that keeps it over 9 Å from its images, with a dipole correction. The crystal's k-mesh is 2×2×2 for its energies, in a primitive cell of 7.4×8.0×9.2 Å. PBE0's exact exchange is cut off at 7 Å in both phases. No larger or smaller molecule was tried in the vapour. Every method shares rev-vdW-DF2's harmonic vibrations. The crystal has no thermal expansion or disorder, which overstates the entropy of sublimation and the pressure. The gas is ideal, with one conformer and any mirror image. Above its melting point the real pressure is the liquid's, which is lower. The vibrations come from finite differences, of 0.015 Å in the gas and 0.015 Å in the crystal, in a cell of 124 atoms at one k-point, with Phonopy and no dipole–dipole correction. Imaginary modes count as real, and none as under 8 cm⁻¹. By our own approximation, each group that can turn has a weak further spring, so that its entropy tends to a free rotor's and doesn't grow without limit.", "known_errors": ["In a check against measurements, rev-vdW-DF2 met our marks for enthalpies and temperatures, but missed our mark for changes between like compounds. They're mostly halides, carbonyls, cyclopentadienyls and β-diketonates, with no amide or alkoxide. Some vibrations, single points and gases' shapes were redone after its first scores.", "On 69 measured crystals the enthalpy's mean error was 13% in rev-vdW-DF2, 13% in r²SCAN-D4, 19% in r²SCAN+rVV10 and 11% in PBE0-D4, with biases of +8%, +3%, +17% and +3%. Part of that is the measurements', as two of one compound differ by 13% on average, in the 39 that have several. In rev-vdW-DF2 the change between 92 like pairs was off by 14 kJ/mol (81% of its mean size), with the right sign in 40 of the 53 changes of 10 kJ/mol or more.", "On 29, the kelvins at which a measured pressure is reached were off by 8%, 12%, 8% and 12%, in that order of methods, and the pressures by a mean 1.0, 1.6, 1.0 and 1.7 powers of ten. For the 16 metal-organics, hypothetical packings included, log10 of the calculated pressure over the measured one averaged +1.2, +1.9, +0.1 and +2.4, and 9 M(acac)3's entropies of sublimation were 12 to 20% too high, which r²SCAN+rVV10's high enthalpies offset.", "Hypothetical packings were off by 24% in 25 enthalpies and 15% in 6 temperatures, in rev-vdW-DF2. The worst temperature, ZrBr4's, was off by -44%.", "A second DFT program, our DFT code, repeated 44 early crystals' static energies on the same structures. It differed by a mean 1.5% in r²SCAN+rVV10, but was always lower in rev-vdW-DF2: by 4 to 7% for compounds with carbon, and by up to 18% for halides.", "In small crystals, 680 eV (six tested) or finer grids (five) moved the static energies by 0.6% at most. Another 3 Å on the least vacuum and the mesh's least repeat (eleven) moved them by up to 0.3%, or 2% in SbI3. A larger cell for the vibrations moved six crystals' entropies by up to 1.6%, and their lowest optical modes by up to 7%, but in 39 whose first cell had forces of over 0.04 eV/Å it moved the entropy by up to 6%, and in 17 of those a low mode by 10 to 58%. ", "For a random 30 early molecules of over 35 atoms, a longer search of the gas's shapes, from another seed, gained at most 0.6 kJ/mol (0.3% of the static energy). "], "spin": {"net_unpaired_electrons": "0", "about": "No other spin of the crystal's own molecule was calculated."}, "sublimation": [{"change": "Ga(C7H13N2)(Me)2, crystal → Ga(C7H13N2)(Me)2, gas", "static_energy_kJ_per_mol": {"rev-vdW-DF2": 102.0, "r²SCAN-D4": 98.0, "r²SCAN+rVV10": 106.0, "PBE0-D4": 95.4, "range": "10.6 kJ/mol, 11% of their mean size"}, "enthalpy_at_298_K_kJ_per_mol": {"rev-vdW-DF2": 96.8, "r²SCAN-D4": 92.8, "r²SCAN+rVV10": 100.8, "PBE0-D4": 90.1, "range": "10.7 kJ/mol, 11% of their mean size"}, "entropy_at_298_K_and_1_bar_J_per_mol_K": 214, "zero_point_change_kJ_per_mol": -4.2}], "vapour_pressure_over_the_crystal": {"°C": [25, 75, 125], "log10_Pa": {"r²SCAN-D4": [-0.1, 2.2, 4.0], "r²SCAN+rVV10": [-1.5, 1.0, 2.9], "PBE0-D4": [0.4, 2.6, 4.3]}, "K_at_which_it_is_133_Pa_(1_Torr)": {"rev-vdW-DF2": 360, "r²SCAN-D4": 345, "r²SCAN+rVV10": 375, "PBE0-D4": 335, "range": "40 K, 11% of their mean size"}}, "parts_of_the_first_static_energy_kJ_per_mol": {"parting_the_rigid_molecules_in_rev-vdW-DF2": 103.6, "their_relaxing_in_the_gas_in_rev-vdW-DF2": -1.6, "the_D4_term_of_r²SCAN-D4": 56.9, "the_D4_term_of_PBE0-D4": 95.3}, "in_rev-vdW-DF2": {"mean_bonds_Å": {"relaxed_crystal": {"Ga–N": 1.981, "Ga–C": 1.987}, "gas": {"Ga–N": 1.986, "Ga–C": 1.985}}, "crystal": {"density_g_per_cm3": 1.377, "short_contacts_between_molecules_Å": {"H···H": 2.21, "N···H": 2.81, "C···H": 2.97}, "lowest_optical_modes_at_Γ_cm-1": "10 29 38 48 53 57 61 70 71 77 87 89", "space_group": "Pmmn", "hall_symbol": "P 2 2ab -1ab", "cell_Å_and_degrees": [7.384, 9.201, 7.984, 90.0, 90.0, 90.0], "fractional_sites": "Ga 0.0000 0.0000 0.3058; N 0.0000 0.8414 0.1380; C 0.0000 0.0000 0.8959; C 0.0000 0.8618 0.9727; C 0.0000 0.7309 0.8591; C 0.0000 0.6937 0.2049; C 0.7724 0.0000 0.4385; H 0.0000 0.0000 0.7594; H 0.0000 0.7635 0.7267; H 0.8798 0.6622 0.8817; H 0.8789 0.6316 0.1658; H 0.0000 0.6979 0.3425; H 0.6495 0.0000 0.3608; H 0.7673 0.9036 0.5205"}, "gas": {"Ga(C7H13N2)(Me)2": {"search": "The learned potential OrbMol-v2 relaxed 16 shaken starts, with any groups turned, and no other isomer tried. DFT relaxed the shape that it has in the crystal's start, and the potential's lowest. They ended within 0.3 kJ/mol.", "ligand_atoms_at_bonding_distance": "Ga has 2 C and 2 N", "dipole_D": 2.35, "symmetry_within_0.3_Å": {"symmetry_number": 2}, "lowest_modes_cm-1": "19 68 72 74 84 107 110 112 129 132 172 189", "structure_Å": "Ga -1.018 0.251 -0.328; N 0.282 -1.129 -0.923; N 0.169 1.018 1.068; C 2.009 -0.495 0.648; C 1.494 -1.288 -0.397; C 1.396 0.575 1.330; C 2.389 -2.376 -0.940; C 2.198 1.246 2.419; C -0.164 -1.999 -2.004; C -0.382 2.133 1.827; C -1.255 1.584 -1.780; C -2.556 -0.645 0.550; H 3.018 -0.744 0.974; H 3.351 -2.392 -0.416; H 2.579 -2.233 -2.016; H 1.917 -3.367 -0.830; H 3.184 0.781 2.525; H 2.339 2.318 2.204; H 1.677 1.184 3.389; H -1.183 -1.712 -2.299; H -0.191 -3.061 -1.703; H 0.477 -1.917 -2.900; H -1.397 2.348 1.466; H -0.453 1.911 2.907; H 0.215 3.055 1.711; H -0.280 1.958 -2.128; H -1.781 1.147 -2.643; H -1.850 2.446 -1.439; H -3.227 0.087 1.027; H -2.208 -1.345 1.325; H -3.158 -1.212 -0.177"}}}, "run_times": ["r²SCAN single point on a molecule, to choose its spin, in VASP (31 atoms): 47 s on 16 vCPUs (Intel Xeon).", "rev-vdW-DF2 relaxation of a crystal and its cell in VASP (62 atoms): 107 s on 16 vCPUs (AMD EPYC).", "rev-vdW-DF2 force constants of a crystal by finite differences in VASP (124 atoms): 1,657 s on 16 vCPUs (AMD EPYC).", "phonons and free energies from the force constants, in Phonopy (62 atoms): 4 s on 4 vCPUs (Intel Xeon).", "single points on a crystal, up to r²SCAN+rVV10, in VASP (62 atoms): 113 s on 16 vCPUs (Intel Xeon).", "single points on a crystal, up to PBE0, in VASP (62 atoms): 235 s on 16 vCPUs (AMD EPYC).", "rev-vdW-DF2 single point on a molecule in its crystal's shape, in VASP (31 atoms): 80 s on 16 vCPUs (AMD EPYC).", "a search of a molecule's shapes, with the learned potential OrbMol-v2 (31 atoms): 38 s on 8 vCPUs (AMD EPYC).", "rev-vdW-DF2 relaxation of a molecule in VASP, 2 runs (31 atoms): 341 to 367 s each on 16 vCPUs (AMD EPYC).", "rev-vdW-DF2 force constants of a molecule by finite differences in VASP, 2 runs (31 atoms): 1,633 to 2,025 s each on 16 vCPUs (AMD EPYC, Intel Xeon).", "single points on a molecule, up to r²SCAN+rVV10, in VASP (31 atoms): 267 s on 16 vCPUs (AMD EPYC).", "single points on a molecule, up to PBE0, in VASP (31 atoms): 122 s on 16 vCPUs (AMD EPYC)."]}